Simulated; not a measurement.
{"formula": "In2SbAs", "space_group": "P-4m2", "property": "surface energy and work function", "of": {"face": "(0 0 1)", "terminations": ["half a plane of In, with As at 1.47 Å beneath it as cut", "half a plane of In, with Sb at 1.68 Å beneath it as cut"]}, "method": {"name": "r²SCAN+rVV10 on a slab", "program": "dft", "known_error": "In our r²SCAN tests, work functions were 0.2 eV too low on average and up to 0.7 (37 faces of 16 crystals), and five elements' mean surface energies within 21% of measurement; compounds' are untested."}, "notes": ["The surface stress is rough: in our test on one face of a metal, it went from 0.8 to 1.9 N/m with the mesh and the thickness.", "The cut leaves half of one plane on each side, and a face that ends in a whole plane can have very different values.", "The cut breaks 5.0 In–As (2.67 Å) and 5.0 In–Sb (2.79 Å) bonds per nm², for the two new faces together.", "The slab's two sides differ, so its energy and stress are their means, and any pair of numbers is in the order of the terminations.", "The slab is bare and stoichiometric. A learned potential (PET-OMat) chose its cut and starting positions, from which r²SCAN+rVV10 relaxed it, with its middle held. A reconstruction may have been missed, and no other thickness was tried.", "The values leave out spin–orbit coupling."], "caution": "Some of these results are doubtful; see the notes after them.", "structure": {"cell": {"a": 4.456, "c": 6.309}, "sites": [["In", "2g", 0, 0.5, 0.2669], ["Sb", "1a", 0, 0, 0], ["As", "1c", 0.5, 0.5, 0.5]], "relaxed_in": "r²SCAN+rVV10", "starting_structure": "an ordered model of a disordered alloy, made by putting other elements into a structure from the Materials Project or the Crystallography Open Database and relaxing it with the learned potential PET-OMat", "slab": {"atoms": 16, "thickness_A": 12.6, "surface_cell": {"a": 6.3, "b": 6.3, "gamma": 90.0}}}, "values": {"mean_surface_energy_J_per_m2": 0.74, "work_function_eV": null, "mean_tensile_surface_stress_averaged_over_directions_N_per_m": 0.4, "outer_atoms_move_out_from_slab_middle_A": [{"In": -1.21}, {"In": -1.44}]}, "ground_state": {"method": "r²SCAN+rVV10", "program": "dft", "energy_above_hull_meV_per_atom": 23, "magnetic_order": "none"}, "notes_on_the_results": {"notes": ["The crystal has next to no gap, but the slab has one of 0.90 eV, and its Fermi level is taken at the middle of that. So its levels are unreliable, and aren't given as values.", "Relaxing moves In atoms by up to 1.4 Å, so the values are of a face that has rearranged, and may no longer end as it was cut.", "Another cut of this face gives 0.87 J/m², as the mean of its two sides.", "The remaining notes are on the crystal's structure and ground state.", "Another structure of this formula, one from Alexandria in space group I-42d, lies 13 meV per atom below the crystal.", "The ground state's bands, in r²SCAN+rVV10, touch or overlap only slightly, and that functional can close a real gap."]}, "run_times": {"this_property": ["The learned potential PET-OMat, first guess at the structure, which DFT may not use (4 atoms): 9 s on 4 vCPUs (Intel Xeon).", "The learned potential PET-OMat, screening and relaxations of candidate slabs, 3 runs (at most 112 atoms): from 27 s (1 face) to 4.2 min (12 faces) on 16 vCPUs (AMD EPYC), summing to 5.4 min.", "r²SCAN+rVV10 relaxation in a fixed cell, 4 runs (cell with vacuum): from 18 s (16 atoms, 36 k-points, 5 steps) to 61 s (28 atoms, 30 k-points, 5 steps) on 16 vCPUs (AMD EPYC), summing to 2.6 min.", "r²SCAN+rVV10 single point, 6 runs: from 12 s (8 atoms, 891 k-points) to 54 s (28 atoms, 63 k-points, cell with vacuum) on 16 vCPUs (AMD EPYC), summing to 3.0 min.", "r²SCAN+rVV10 single point, 2 runs (4 atoms): 30 s (1,755 k-points) and 2.3 min (1,890 k-points) on 4 vCPUs.", "r²SCAN+rVV10 single point with band energies, 3 runs (cell with vacuum): from 21 s (16 atoms, 81 k-points, bands at 13 k-points) to 85 s (16 atoms, 117 k-points, bands at 26 k-points) on 16 vCPUs, summing to 2.9 min.", "Together these used 3.9 vCPU-hours.", "These runs were for 4 cuts of its faces together."]}}